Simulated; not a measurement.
{"formula": "C11H12FIN4O3", "space_group": "P1", "property": "effective masses", "method": {"name": "r²SCAN+rVV10 without spin–orbit coupling or phonons, as the bare bands' conductivity masses, averaged over each edge's carriers at 300 K", "program": "The DFT code and BoltzTraP2 26.3.1", "known_error": "We have no test on crystals of molecules, whose masses depend strongly on the functional, and whose real carriers often hop as small polarons."}, "notes": ["A carrier's mass is the harmonic mean over directions.", "The distance to the next band is the least at one k-point, among the states within 0.1 eV of the edge.", "Spin–orbit coupling on its heavy atoms can change the masses markedly.", "Values are capped at 50 mₑ. A heavier mass is only rough, and the interpolation's noise can make it far too light.", "Coordinates of k are in the reciprocal axes of the conventional cell.", "The remaining notes are on the crystal's structure and ground state.", "In a crystal of molecules, the gap in r²SCAN+rVV10 was typically 35 to 45% narrower than by G₀W₀ in our tests."], "caution": "The crystal's structure or ground state is in some doubt; see the notes after the results.", "structure": {"cell": {"a": 5.455, "b": 6.798, "c": 9.003, "alpha": 84.39, "beta": 78.59, "gamma": 71.98}, "sites": [["C", "1a", 0, 0, 0], ["C", "1a", -0.0152, 0.4977, 0.3214], ["C", "1a", 0.1959, 0.1859, 0.4355], ["C", "1a", 0.1766, -0.0324, 0.4388], ["C", "1a", 0.6188, 0.5686, 0.0165], ["C", "1a", 0.6928, 0.469, 0.147], ["C", "1a", 0.716, 0.744, 0.9891], ["C", "1a", 0.7482, 0.8888, 0.8693], ["C", "1a", 0.8465, 0.7431, 0.1088], ["C", "1a", 0.8254, 0.4928, 0.4798], ["C", "1a", 1.0072, 0.322, 0.5636], ["H", "1a", 0.1124, 0.1062, 0.0026], ["H", "1a", 0.2876, 0.4354, 0.5844], ["H", "1a", 0.1118, 0.5962, 0.3183], ["H", "1a", 0.2218, 0.8905, 0.5474], ["H", "1a", 0.3227, 0.8818, 0.3468], ["H", "1a", 0.3983, 0.1763, 0.4426], ["H", "1a", 0.5181, 0.8222, 0.7419], ["H", "1a", 0.6633, 0.3289, 0.2032], ["H", "1a", 0.6966, 0.9851, 0.6516], ["H", "1a", 0.8975, 0.2363, 0.6446], ["H", "1a", 0.9293, -0.0467, 0.3165], ["H", "1a", 0.7596, 0.6406, 0.5343], ["O", "1a", 0.1368, 0.4085, 0.6494], ["O", "1a", 0.1337, 0.2883, 0.2942], ["O", "1a", 0.9228, 0.966, 0.4259], ["N", "1a", -0.0248, 0.877, 0.1238], ["N", "1a", 0.6314, 0.9125, 0.7478], ["N", "1a", 0.8313, 0.576, 0.2044], ["N", "1a", 0.9027, 0.0079, 0.8744], ["I", "1a", 0.4084, 0.4717, 0.886], ["F", "1a", 0.6023, 0.4358, 0.4684]], "relaxed_in": "r²SCAN+rVV10", "starting_structure": "a measured one from the Crystallography Open Database"}, "values": {"electron_mass_mₑ": 2.1, "electron_masses_by_direction_mₑ": {"at 15° from b": 0.88, "at 18° from the normal to the bc plane": 3.8, "normal to the ab plane": "over 50"}, "electron_density_of_states_mass_mₑ": 3.5, "effective_density_of_conduction_states_at_300_K_per_cm3": 1.6e+20, "conduction_bottom_at": "zone-boundary point k = (0.5, 0, 0.5)", "distance_to_the_next_conduction_band_eV": 0.57, "hole_mass_mₑ": 3.0, "hole_masses_by_direction_mₑ": {"at 17° from b": 1.7, "at 23° from the normal to the bc plane": 2.8, "at 5° from the normal to the ab plane": 19}, "hole_density_of_states_mass_mₑ": 3.2, "effective_density_of_valence_states_at_300_K_per_cm3": 1.4e+20, "valence_top_at": "Γ", "distance_to_the_next_valence_band_eV": 1.01}, "ground_state": {"method": "r²SCAN+rVV10", "program": "dft", "energy_above_hull_meV_per_atom": 299, "magnetic_order": "none"}, "notes_on_the_results": {"notes": ["Electrons, whose edge lies at the zone-boundary point k = (0.5, 0, 0.5): 0.88 mₑ at 15° from b, 3.79 at 18° from the normal to the bc plane and 170 normal to the ab plane, with a harmonic mean of 2.13. Their density-of-states mass, with all bands and valleys, is 3.48 mₑ. At the edge's own wavevector, the next band lies 0.71 eV higher. Among the states within 0.1 eV of the edge, that vertical distance falls to about 0.57 eV.", "The remaining notes are on the crystal's structure and ground state.", "The crystal's relaxation moved far from the starting structure.", "Its volume ends 6% smaller than in the measured structure from which it began. The calculation leaves out thermal and zero-point expansion."]}, "run_times": {"this_property": ["r²SCAN+rVV10 single point with band energies, 5 runs (32 atoms, 32 k-points): from 10 s (bands at 98 k-points) to 55 s (bands at 320 k-points) on 16 vCPUs, summing to 3.0 min.", "BoltzTraP2, band interpolation and Boltzmann transport (32 atoms, 2 bands, 624 irreducible k-points): 6 s on 4 vCPUs (AMD EPYC).", "Together these used 48 vCPU-minutes."]}}